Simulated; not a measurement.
{"formula": "ZnIn2SeS3", "space_group": "P2/m", "property": "Seebeck coefficient against doping and temperature", "of": {"carriers": "electrons"}, "method": {"name": "Boltzmann equation at a constant relaxation time, on HSE06's bands with spin–orbit coupling, as our own script fitted them to its levels and r²SCAN's", "program": "The DFT code and BoltzTraP2 26.3.1", "known_error": "In our only tests with gaps over 1 eV in r²SCAN, on three oxides and TiCoSb, whose gaps reach 2.2 eV, it fell short of all 14 measured coefficients, typically by a third."}, "notes": ["BoltzTraP2 interpolated the bands from 187 k-points that symmetry leaves distinct, and misses further points near the edges by about 1 meV.", "Each mass is that of one parabolic band with as many electrons and the same conductivity or Seebeck coefficient.", "The values without an axis are for grains of all orientations side by side. In so low a symmetry the axes are the conductivity's principal ones, which are found anew at each doping and temperature.", "While one sign of carrier conducts, the coefficient depends on how the relaxation time changes with energy, and not on its length. The second set of values has scattering in proportion to the density of states, which in doped crystals missed measurements by more, nearly always falling short, and sometimes had the wrong sign.", "Doping only moves the Fermi level in the static crystal's bands, which is crude at 10²¹ per cm³. Phonon drag and polarons are left out, and whether the crystal can be so doped or so heated isn't calculated.", "The remaining notes are on the crystal's structure and ground state.", "The gap in r²SCAN+rVV10 is typically 20 to 30% too narrow, by our tests."], "caution": "Some of these results are doubtful; see the notes after them.", "structure": {"cell": {"a": 6.767, "b": 3.913, "c": 12.746, "beta": 99.95}, "sites": [["Zn", "2m", 0.235, 0, 0.7049], ["In", "1a", 0, 0, 0], ["In", "1e", 0.5, 0.5, 0], ["In", "2n", 0.2733, 0.5, 0.3124], ["Se", "2n", 0.3521, 0.5, 0.6216], ["S", "2m", 0.1041, 0, 0.3719], ["S", "2m", 0.2969, 0, 0.8918], ["S", "2n", 0.2013, 0.5, 0.1094]], "relaxed_in": "r²SCAN+rVV10", "starting_structure": "a calculated one, made by putting other elements into a structure from the Materials Project or the Crystallography Open Database and relaxing it with the learned potential PET-OMat"}, "values": {"net_doping_per_cm3": [1e+18, 1e+19, 1e+20, 1e+21], "seebeck_coefficient_microvolt_per_K": {"300 K": [-279, -110, -48, null], "600 K": [-379, -197, -106, null], "900 K": [-473, -287, -165, null]}, "seebeck_coefficient_with_scattering_by_density_of_states_microvolt_per_K": {"300 K": [-230, -71, 54, null], "600 K": [-314, -130, 21, null], "900 K": [-374, -183, -20, null]}, "seebeck_coefficient_by_axis_microvolt_per_K": {"best conducting": {"300 K": [-280, -111, -56, null], "600 K": [-383, -201, -116, null], "900 K": [-483, -297, -176, null]}, "second": {"300 K": [-281, -112, -58, null], "600 K": [-384, -203, -122, null], "900 K": [-488, -302, -184, null]}, "third": {"300 K": [-276, -108, -21, null], "600 K": [-369, -184, -59, null], "900 K": [-439, -249, -103, null]}}, "conductivity_over_relaxation_time_1e18_per_ohm_m_s": {"300 K": [0.14, 1.4, 9.2, null], "600 K": [0.13, 1.2, 8.2, null], "900 K": [0.1, 0.97, 7.1, null]}, "conductivity_over_relaxation_time_by_axis_1e18_per_ohm_m_s": {"best conducting": {"300 K": [0.16, 1.5, 11, null], "600 K": [0.14, 1.4, 9.7, null], "900 K": [0.12, 1.1, 8.6, null]}, "second": {"300 K": [0.15, 1.4, 10, null], "600 K": [0.13, 1.3, 9.2, null], "900 K": [0.11, 1.1, 8.4, null]}, "third": {"300 K": [0.13, 1.2, 6.7, null], "600 K": [0.11, 1.0, 5.5, null], "900 K": [0.08, 0.74, 4.3, null]}}, "fermi_level_above_the_conduction_band_bottom_eV": {"300 K": [-0.02, 0.08, 0.3, null], "600 K": [-0.09, 0.05, 0.26, null], "900 K": [-0.21, -0.02, 0.21, null]}, "conductivity_mass_in_electron_masses": {"300 K": [0.19, 0.21, 0.31, null], "600 K": [0.22, 0.23, 0.35, null], "900 K": [0.28, 0.29, 0.4, null]}, "seebeck_mass_in_electron_masses": {"300 K": [0.19, 0.19, 0.35, null], "600 K": [0.21, 0.22, 0.41, null], "900 K": [0.28, 0.31, 0.5, null]}, "highest_power_factor_over_relaxation_time_1e10_W_per_m_K2_s": {"300 K": 6.7, "600 K": 21, "900 K": 37}, "doping_at_that_power_factor_per_cm3": {"300 K": 7e+20, "600 K": 8e+20, "900 K": 8e+20}, "seebeck_coefficient_at_that_power_factor_microvolt_per_K": {"300 K": -46, "600 K": -78, "900 K": -104}, "with_a_coefficient_of_at_least_100_microvolt_per_K": {"highest_power_factor_over_relaxation_time_1e10_W_per_m_K2_s": {"300 K": 1.7, "600 K": 14}, "doping_at_that_power_factor_per_cm3": {"300 K": 7e+18, "600 K": 2e+20}, "seebeck_coefficient_at_that_power_factor_microvolt_per_K": {"300 K": -134, "600 K": -100}}, "gap_of_these_bands_eV": 2.1}, "ground_state": {"method": "r²SCAN+rVV10", "program": "dft", "energy_above_hull_meV_per_atom": 13, "magnetic_order": "none"}, "notes_on_the_results": {"notes": ["The bands are r²SCAN's, corrected by a fit to HSE06's own levels at 38 k-points. Near the edges the fit misses a point that is left out of it by about 4 meV, on average.", "The bands have a gap of 2.10 eV, against a gap of 1.64 eV in r²SCAN with spin–orbit coupling.", "Within 0.3 eV of their bottom, the conduction bands have minima at Γ (one valley) and at the zone-boundary point k = (0.5, 0.5, 0) (one valley, 0.28 eV higher). Here k is in the reciprocal axes of the conventional cell. Valleys with a barrier of under 15 meV between them count as one.", "A null Seebeck coefficient at one doping is where the Fermi level would lie over 0.5 eV beyond the gap, which wasn't calculated.", "The highest power factor is sought among the dopings of 10¹⁷ to 10²¹ per cm³ that give the coefficient the carriers' own sign, and leave the Fermi level within 0.5 eV of the gap. At 300 and 600 K its coefficient is under 100 μV/K in size, so the carriers' own conduction of heat would leave a poor thermoelectric."]}, "run_times": {"this_property": ["r²SCAN single point (14 atoms, 30 k-points): 9 s on 4 vCPUs (Intel Xeon 6975P-C).", "r²SCAN single point (14 atoms, 120 k-points): 3 s on one H100 GPU.", "r²SCAN single point with band energies, 2 runs (14 atoms, 30 k-points): 8 s (bands at 21 k-points) and 21 s (bands at 87 k-points) on 4 vCPUs (AMD EPYC).", "r²SCAN+SOC single point with band energies, 6 runs (14 atoms, 30 k-points): from 18 s (bands at 8 k-points) to 64 s (bands at 62 k-points) on 16 vCPUs, summing to 3.9 min.", "Gaussian-process model of a hybrid's correction to the bands, 3 runs: 1 to 2 s each on 4 vCPUs (AMD EPYC), summing to 4 s.", "HSE06+SOC single point with band energies, 3 runs (14 atoms, 18 k-points, light settings): from 1.9 min (bands at 12 k-points) to 2.6 min (bands at 9 k-points) on 32 vCPUs (Intel Xeon), summing to 6.5 min.", "BoltzTraP2, band interpolation and Boltzmann transport (14 atoms, 11 bands, 187 irreducible k-points): 3 s on 4 vCPUs (AMD EPYC).", "BoltzTraP2, band interpolation and search for valleys (14 atoms, 11 bands, 187 irreducible k-points): 2 s on 4 vCPUs (AMD EPYC).", "Together these used 4.6 vCPU-hours and 3 s of an H100."]}}